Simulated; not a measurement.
{"formula": "Si", "space_group": "Fd-3m", "property": "self-trapping of a carrier as a small polaron", "of": {"carrier": "electron"}, "method": {"name": "r²SCAN supercell at one k-point, searched from several distortions in PBEsol, with the carrier's self-interaction avoided by taking its energy from an orbital of the distorted, neutral cell and its forces from a run with a twentieth of it", "program": "VASP 6.6.1, with our DFT code for the permittivities", "known_error": "In 34 cases in oxides and halides, of which only three were free holes, it agreed with measurement on whether a carrier traps itself."}, "structure": {"origin_choice": 2, "cell": {"a": 5.444}, "sites": [["Si", "8a", 0.125, 0.125, 0.125]], "relaxed_in": "r²SCAN", "starting_structure": "a measured one from the Crystallography Open Database"}, "values": {"trapping_energy_eV": 0.0}, "ground_state": {"method": "r²SCAN", "program": "our DFT code", "energy_above_hull_meV_per_atom": 0, "magnetic_order": "none"}, "notes_on_the_results": {"notes": ["The supercell has 54 atoms, and its images lie 11.5 Å apart. In that cell, at one mean-value k-point, away from Γ, VASP relaxed one starting distortion with PBEsol, in which it never bound the electron, and then that one with r²SCAN. In r²SCAN, at that k-point, the undistorted cell's lowest empty orbital is 100% on Si, counting only what lies within spheres about the atoms, which would miss much of it if it is s-like.", "No self-trapped electron was found. From the likeliest starting structure it spread too far to count as localised in both functionals, even when the forces that it exerts on the atoms were artificially increased. So the trapping energy is given as 0. A large polaron, wider than the cell, isn't ruled out.", "The remaining notes are on the crystal's structure and ground state.", "At its size, the gap in r²SCAN is typically 20 to 40% too narrow, by our tests, and can be under half the real one."]}, "run_times": {"this_property": ["Our DFT code, r²SCAN single point (2 atoms, 6×6×6 k-mesh): 5 s on 4 vCPUs (Intel Xeon).", "Our DFT code, r²SCAN DFPT Γ-point phonons, permittivity and Born charges with their ground state (2 atoms, 7×7×7 k-mesh, 12×12×12 k-mesh for the density and further k-points of its own for the field's response): 14 s on 4 vCPUs (Intel Xeon)."]}}